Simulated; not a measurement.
{"material": "amorphous SiO₂/largely crystalline HfO₂ with an oxide layer of 50% Ca and 50% Po", "family": "dipole layers between amorphous silica and largely crystalline hafnia", "design": {"dopant": "Ca", "codopant": "Po", "share": 50}, "added_cations_1e14_per_cm2": {"Ca": 3.63, "Po": 3.63}, "method": "Learned potentials made this structure. NEP89 quenched the two films, and PET-MAD relaxed them, and then, with every mass set to 25 u, melted the middle of the stack at 5000 K, held it at 3200 K for 4.5 ps, cooled it to 1400 K in 9 ps and then to 100 K, and relaxed it. r²SCAN at 500 eV (PAW, Γ point, dipole correction) then relaxed it for up to 12 steps, towards 0.12 eV/Å. Atoms tagged 0 stayed where the potentials put them, and those tagged 2 moved as one body. The undoped stacks' and crystalline oxides' values were calculated beforehand in the DFT code, with the same PAW files. A threshold shift is the vacuum step of a blank, which is the same stack with a layer of HfO₂, less this stack's.", "check_against_measurements": "This method missed its check: for six elements, differences between mean shifts were 0.32 V off, where 0.25 was allowed and predicting no change gives 0.44. That supports a large change's direction, and not its size. The other quantities are unchecked. No measured shift was compared for Ca. No measured shift was compared for Po.", "limits": "There is no silicon channel, gate metal or fixed charge, and the layer was put at the interface by hand. The potentials have no explicit long-range electrostatics. PET-MAD's energies favour large dipoles more than r²SCAN's do, so it probably exaggerates differences between layers. The slab's free faces can set its gap. The melt's height is fixed by an assumed volume for each oxide, which the added thickness mostly repeats.", "note": "This is one small glass. Its step scatters from glass to glass by 0.6 to 1.2 V, depending on the layer, so only the mean of many is a prediction. A state's shares are as the DFT code divides it among the atoms, and another division would give other shares.", "zero_of_the_shifts": "The blank only adds HfO₂ to HfO₂, which should shift nothing, yet its vacuum step lies 0.26 ± 0.05 V from that of the stack with no layer, for an unknown cause. So the zero of these shifts is unsure by about that much, and those from the blank were mostly more negative than the measured ones.", "threshold_shift_of_all_cells_V": {"mean": -0.968, "standard_error": 0.074, "cells": 127, "mean_from_the_stack_with_no_layer": -0.707}, "r2SCAN": {"vacuum_step_hafnia_less_silica_eV": -0.796, "slab_gap_eV": 2.984, "highest_filled_state_shares": {"O": 0.95, "Si": 0.0, "Hf": 0.05, "Ca": 0.0, "Po": 0.0}, "lowest_empty_state_shares": {"O": 0.44, "Si": 0.03, "Hf": 0.02, "Ca": 0.01, "Po": 0.51}, "threshold_shift_V": -0.774, "largest_force_left_eV_per_angstrom": 0.091, "dopants": {"Ca": {"effective_coordination_number": 4.59, "oxygen_bond_angstrom": 2.298, "share_of_its_oxygens_on_Si": 0.42, "share_of_its_oxygens_on_Hf": 0.63}, "Po": {"effective_coordination_number": 3.37, "oxygen_bond_angstrom": 2.051, "share_of_its_oxygens_on_Si": 0.27, "share_of_its_oxygens_on_Hf": 0.67}}, "Si_O_Si_bridges": 43, "oxygens_on_one_Si": 10, "O_O_bonds": 0}, "structure_from_the_learned_potentials": {"cell_angstrom": [10.5, 10.5, 29.0], "elements": "O Si Si O O Si Si O O Si O O O O O O Si Si O O O O O Si O O O O O Si O O Si Si Si O O O O O Si O Si O O Si O Si O O O O O O Si Si Si O Si O Si O O O O O Si Si Si O O O O O O O Hf O O Hf Hf O Hf O Hf O O Hf O O O Hf O O Hf O Hf O O Hf O O O O Hf O O O Hf Hf O O O Hf O Hf O Hf O O O Hf O Hf O Hf O O O Hf O O Hf O O Hf O Hf O O O Hf O O O O O O Ca Ca O O O Po O O Po Ca O Ca Po Po O O", "tags": "01110110100100100000110011110000010110001101001101000110001101001101100012212112121121211212222111121122221221122221211121122112121112212211212211111111111111111111", "positions_angstrom": [[3.617, 1.126, 7.407], [10.115, 2.847, 11.034], [7.655, 3.024, 12.771], [7.341, 0.557, 9.736], [2.63, 7.328, 5.58], [7.032, 5.887, 11.761], [3.524, 1.511, 11.358], [6.095, 4.151, 5.818], [0.654, 8.788, 14.654], [1.507, 3.139, 6.203], [9.418, 0.23, 6.034], [1.927, 8.231, 10.058], [2.141, 4.634, 5.964], [0.182, 6.115, 6.026], [6.165, 2.85, 10.146], [10.441, 2.784, 5.871], [6.279, 2.517, 6.008], [1.749, 6.162, 6.356], [7.219, 9.412, 6.886], [8.988, 1.961, 7.957], [2.57, 0.646, 12.353], [10.156, 4.056, 9.953], [2.459, 2.173, 5.306], [8.832, 9.543, 6.987], [4.122, 5.614, 13.18], [4.604, 8.341, 11.182], [7.027, 6.942, 12.939], [1.827, 7.307, 12.711], [9.32, 8.074, 6.591], [2.61, 7.685, 8.676], [4.846, 8.746, 6.347], [6.202, 2.205, 7.607], [6.778, 5.261, 6.808], [1.288, 1.449, 12.995], [9.443, 6.507, 6.962], [9.702, 1.447, 10.354], [5.181, 1.888, 15.297], [1.699, 2.822, 7.798], [9.465, 6.393, 8.594], [7.808, 2.2, 5.556], [1.011, 7.754, 11.306], [5.915, 6.147, 10.597], [3.26, 8.761, 6.124], [6.707, 7.885, 17.85], [5.09, 1.649, 5.291], [9.194, 1.832, 6.332], [1.016, 2.58, 11.811], [1.84, 7.601, 14.371], [9.324, 9.931, 8.486], [8.436, 5.778, 10.953], [3.969, 6.852, 8.99], [2.619, 8.9, 7.602], [6.53, 4.688, 8.308], [9.143, 3.278, 12.254], [6.383, 1.359, 10.748], [3.077, 2.262, 8.434], [6.088, 8.315, 7.253], [6.265, 6.781, 6.763], [9.714, 5.639, 10.016], [10.168, 3.061, 16.115], [3.602, 1.123, 5.776], [2.82, 1.686, 9.908], [8.343, 5.433, 6.463], [1.749, 6.509, 7.964], [10.441, 0.554, 13.109], [10.364, 8.767, 11.714], [5.746, 3.326, 8.685], [8.837, 0.841, 9.136], [5.143, 7.471, 9.998], [5.972, 8.356, 8.886], [3.092, 10.142, 5.274], [4.138, 3.494, 8.534], [1.238, 4.86, 17.502], [0.391, 7.923, 21.703], [0.439, 9.674, 23.658], [9.541, 8.358, 17.939], [1.805, 9.673, 22.183], [4.676, 3.577, 18.154], [6.844, 9.627, 20.134], [7.054, 2.666, 22.201], [2.752, 7.778, 19.459], [5.643, 0.921, 21.713], [0.443, 6.686, 17.173], [1.744, 2.761, 20.068], [9.646, 4.417, 23.293], [2.028, 2.021, 17.408], [8.498, 9.67, 23.723], [4.027, 2.169, 16.929], [4.454, 6.361, 19.443], [8.165, 4.416, 21.915], [4.936, 0.748, 11.097], [7.054, 6.167, 22.201], [3.241, 9.671, 23.717], [8.5, 6.17, 23.723], [1.805, 2.672, 22.18], [7.04, 4.898, 17.798], [5.81, 7.874, 19.609], [7.081, 6.234, 20.037], [3.338, 0.089, 16.508], [7.057, 9.668, 22.197], [0.308, 0.419, 18.227], [1.818, 9.625, 20.024], [5.684, 2.666, 23.674], [5.638, 4.416, 21.715], [1.804, 6.173, 22.183], [2.92, 7.923, 21.899], [1.492, 4.482, 13.591], [8.169, 7.918, 21.91], [9.644, 7.919, 23.293], [5.78, 4.542, 19.371], [7.128, 1.606, 12.161], [5.64, 7.912, 21.714], [8.499, 2.666, 23.726], [9.646, 0.919, 23.292], [5.685, 6.164, 23.674], [6.925, 0.977, 15.568], [0.389, 4.421, 21.702], [6.163, 0.882, 19.362], [8.308, 0.58, 18.745], [7.435, 2.81, 14.342], [0.441, 2.672, 23.659], [2.211, 1.06, 19.219], [9.624, 3.294, 19.096], [4.387, 4.42, 23.295], [5.684, 9.668, 23.664], [1.481, 3.902, 15.539], [4.299, 8.997, 18.998], [2.922, 0.92, 21.897], [1.812, 6.115, 20.111], [4.387, 7.919, 23.295], [9.926, 6.042, 18.958], [8.791, 0.086, 15.194], [9.453, 2.032, 17.708], [2.918, 4.425, 21.899], [0.44, 6.17, 23.66], [8.12, 6.516, 18.13], [0.393, 0.926, 21.701], [4.389, 0.919, 23.294], [3.788, 2.976, 12.093], [1.615, 1.973, 14.474], [8.171, 0.918, 21.906], [0.649, 4.5, 19.494], [3.242, 2.671, 23.71], [3.242, 6.173, 23.714], [7.652, 2.252, 16.932], [1.924, 7.909, 17.719], [9.106, 6.241, 16.381], [5.909, 9.66, 14.914], [8.191, 4.241, 15.887], [4.953, 3.671, 14.047], [6.76, 4.348, 12.421], [6.667, 2.712, 20.0], [0.474, 6.292, 10.816], [4.7, 9.129, 16.496], [4.151, 1.219, 19.039], [3.267, 8.215, 14.761], [2.675, 4.887, 12.06], [1.205, 0.262, 15.963], [1.342, 6.358, 15.306], [5.046, 7.979, 13.232], [9.645, 9.671, 19.446], [9.434, 9.375, 13.593], [3.397, 3.72, 15.743], [5.919, 0.295, 17.329]]}, "structure_after_r2SCAN": {"cell_angstrom": [10.5, 10.5, 29.0], "elements": "O Si Si O O Si Si O O Si O O O O O O Si Si O O O O O Si O O O O O Si O O Si Si Si O O O O O Si O Si O O Si O Si O O O O O O Si Si Si O Si O Si O O O O O Si Si Si O O O O O O O Hf O O Hf Hf O Hf O Hf O O Hf O O O Hf O O Hf O Hf O O Hf O O O O Hf O O O Hf Hf O O O Hf O Hf O Hf O O O Hf O Hf O Hf O O O Hf O O Hf O O Hf O Hf O O O Hf O O O O O O Ca Ca O O O Po O O Po Ca O Ca Po Po O O", "tags": "01110110100100100000110011110000010110001101001101000110001101001101100012212112121121211212222111121122221221122221211121122112121112212211212211111111111111111111", "positions_angstrom": [[3.617, 1.126, 7.407], [10.273, 2.882, 10.908], [7.825, 3.121, 12.739], [7.459, 0.614, 9.861], [2.63, 7.328, 5.58], [7.09, 5.941, 11.734], [3.591, 1.585, 11.358], [6.095, 4.151, 5.818], [0.837, 8.924, 14.643], [1.507, 3.139, 6.203], [9.418, 0.23, 6.034], [1.902, 8.265, 10.027], [2.141, 4.634, 5.964], [0.182, 6.115, 6.026], [6.201, 2.881, 10.147], [10.441, 2.784, 5.871], [6.279, 2.517, 6.008], [1.749, 6.162, 6.356], [7.219, 9.412, 6.886], [8.988, 1.961, 7.957], [2.666, 0.774, 12.411], [10.293, 4.107, 9.845], [2.459, 2.173, 5.306], [8.832, 9.543, 6.987], [4.225, 5.739, 13.073], [4.607, 8.364, 11.158], [7.107, 7.015, 12.891], [1.919, 7.423, 12.642], [9.32, 8.074, 6.591], [2.61, 7.685, 8.676], [4.846, 8.746, 6.347], [6.202, 2.205, 7.607], [6.778, 5.261, 6.808], [1.368, 1.604, 12.998], [9.443, 6.507, 6.962], [9.915, 1.455, 10.254], [5.596, 2.245, 15.333], [1.699, 2.822, 7.798], [9.465, 6.393, 8.594], [7.808, 2.2, 5.556], [1.002, 7.825, 11.305], [5.95, 6.172, 10.585], [3.26, 8.761, 6.124], [6.956, 8.231, 17.737], [5.09, 1.649, 5.291], [9.194, 1.832, 6.332], [1.137, 2.697, 11.762], [2.044, 7.77, 14.27], [9.324, 9.931, 8.486], [8.472, 5.769, 10.91], [3.969, 6.852, 8.99], [2.619, 8.9, 7.602], [6.53, 4.688, 8.308], [9.224, 3.328, 12.036], [6.448, 1.427, 10.813], [3.077, 2.262, 8.434], [6.088, 8.315, 7.253], [6.265, 6.781, 6.763], [9.772, 5.658, 10.003], [10.38, 3.496, 16.081], [3.602, 1.123, 5.776], [2.872, 1.662, 9.905], [8.343, 5.433, 6.463], [1.749, 6.509, 7.964], [10.526, 0.693, 12.952], [10.343, 8.789, 11.788], [5.746, 3.326, 8.685], [8.911, 0.853, 9.147], [5.149, 7.476, 9.991], [5.972, 8.356, 8.886], [3.092, 10.142, 5.274], [4.138, 3.494, 8.534], [1.573, 5.162, 17.441], [0.721, 8.301, 21.618], [0.77, 10.052, 23.573], [9.786, 8.684, 17.916], [2.136, 10.051, 22.098], [4.962, 3.908, 18.08], [7.12, 9.986, 20.046], [7.385, 3.044, 22.116], [3.014, 8.13, 19.334], [5.974, 1.299, 21.628], [0.712, 6.952, 17.08], [2.125, 3.143, 19.987], [9.976, 4.795, 23.208], [2.308, 2.26, 17.355], [8.829, 10.048, 23.638], [4.31, 2.487, 16.858], [4.752, 6.703, 19.391], [8.496, 4.794, 21.83], [5.005, 0.797, 11.146], [7.385, 6.545, 22.116], [3.572, 10.049, 23.632], [8.83, 6.548, 23.638], [2.136, 3.05, 22.095], [7.292, 5.267, 17.717], [6.095, 8.232, 19.539], [7.394, 6.623, 19.943], [3.799, 0.399, 16.374], [7.388, 10.046, 22.112], [0.658, 0.685, 18.208], [2.176, 9.961, 19.956], [6.015, 3.044, 23.589], [5.969, 4.794, 21.63], [2.135, 6.551, 22.098], [3.251, 8.301, 21.814], [1.615, 4.617, 13.476], [8.499, 8.296, 21.825], [9.975, 8.297, 23.208], [6.051, 4.9, 19.294], [7.146, 1.72, 12.246], [5.97, 8.29, 21.629], [8.829, 3.044, 23.642], [9.977, 1.297, 23.207], [6.016, 6.542, 23.589], [7.321, 1.257, 15.554], [0.719, 4.799, 21.617], [6.526, 1.27, 19.294], [8.676, 0.921, 18.75], [7.897, 2.952, 14.315], [0.772, 3.05, 23.574], [2.545, 1.403, 19.194], [10.004, 3.553, 19.036], [4.718, 4.798, 23.21], [6.014, 10.046, 23.579], [1.683, 4.179, 15.458], [4.587, 9.281, 18.78], [3.253, 1.298, 21.812], [2.095, 6.489, 20.007], [4.718, 8.297, 23.21], [10.202, 6.319, 18.83], [9.218, 0.344, 15.316], [9.829, 2.318, 17.63], [3.249, 4.803, 21.814], [0.771, 6.548, 23.575], [8.397, 6.872, 18.038], [0.724, 1.304, 21.616], [4.719, 1.297, 23.209], [3.867, 3.09, 11.995], [1.667, 2.108, 14.484], [8.502, 1.296, 21.822], [0.969, 4.826, 19.426], [3.572, 3.049, 23.625], [3.572, 6.551, 23.63], [7.98, 2.542, 16.952], [2.124, 8.282, 17.608], [9.368, 6.583, 16.282], [6.36, 9.963, 14.842], [8.385, 4.546, 15.838], [5.063, 3.804, 13.892], [6.868, 4.414, 12.433], [6.987, 3.106, 19.925], [0.491, 6.339, 10.838], [5.179, 9.454, 16.472], [4.493, 1.508, 18.932], [3.44, 8.435, 14.629], [2.796, 5.017, 11.972], [1.655, 0.271, 16.01], [1.597, 6.509, 15.216], [5.219, 8.183, 13.191], [9.962, 9.994, 19.399], [9.613, 9.581, 13.694], [3.602, 3.911, 15.6], [6.349, 0.512, 17.304]]}, "run_times": ["melt and quench of 2 cells with the learned potential PET-MAD, 64 runs (164 atoms): 1,978 to 8,835 s each on 4 vCPUs (AMD EPYC, Intel Xeon).", "r²SCAN relaxation, 127 runs (164 atoms): 495 to 2,556 s each on 16 vCPUs (AMD EPYC, Intel Xeon).", "HSE06 single point, 4 runs (164 atoms): 1,406 to 2,789 s each on 16 vCPUs (Intel Xeon)."]}